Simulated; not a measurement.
{"formula": "Sc11Zn4In9", "space_group": "Cmmm", "property": "Bader charges", "method": {"name": "r²SCAN, with Bader's analysis of the density", "program": "our DFT code", "known_error": "In our tests on over 100 crystals, our DFT code's and VASP's mean charges of an element differed by 0.01 e in the median, and by about 0.3 e at most, in perchlorates, where our DFT code's match a calculation with all the electrons."}, "notes": ["Sites are numbered by element in the order of the structure's list, and are given only where an element's atoms differ by 0.05 e or more.", "A Bader charge is not an oxidation state: in a salt it's usually smaller, and in an alloy it also counts how the atoms share the space.", "Our own script averages the atoms' charges, and gives any maximum of the density on a bond between two like atoms of a non-metal or metalloid to those atoms.", "Electrons between the atoms, as in an electride, count as an atom's unless the density has a maximum there."], "caution": "The crystal's structure or ground state is in some doubt; see the notes after the results.", "values": {"mean_charges_e": {"Sc": 1.35, "Zn": -1.22, "In": -1.11}, "charges_of_unlike_sites_e": {"Sc1": 1.34, "Sc2": 1.41, "Sc3": 1.28, "Sc4": 1.42, "Sc5": 1.34, "In1": -0.71, "In2": -1.16, "In3": -1.17}, "mean_basin_volumes_Å3": {"Sc": 13.2, "Zn": 22.3, "In": 29.9}}, "structure": {"cell": {"a": 14.028, "b": 21.179, "c": 3.392}, "sites": [["Sc", "2a", 0, 0, 0], ["Sc", "4g", 0.3076, 0, 0], ["Sc", "4i", 0, 0.16, 0], ["Sc", "4i", 0, 0.3732, 0], ["Sc", "8p", 0.2341, 0.1756, 0], ["Zn", "8q", 0.154, 0.3983, 0.5], ["In", "2c", 0.5, 0, 0.5], ["In", "8q", 0.1063, 0.2651, 0.5], ["In", "8q", 0.144, 0.0734, 0.5]], "relaxed_in": "r²SCAN", "starting_structure": "a calculated one from the Alexandria database"}, "ground_state": {"method": "r²SCAN", "program": "our DFT code", "energy_above_hull_meV_per_atom": 25, "magnetic_order": "antiferromagnetic", "kind_of_order_is_decided_in_this_method": false}, "notes_on_the_results": {"notes": ["The remaining notes are on the crystal's structure and ground state.", "The magnetic order is undecided, since the lowest states are too close to rank with confidence. DFT often gives a metal weak moments that the real one lacks, so this one's may not be real."]}, "run_times": {"this_property": ["Our DFT code, r²SCAN single point with Bader charges (48 atoms, 96 k-points, spin-polarised): 7.3 min on 16 vCPUs (AMD EPYC)."]}}